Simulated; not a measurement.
{"formula": "Li2FeF5", "space_group": "C2/c", "property": "effective masses", "method": {"name": "r²SCAN+U without spin–orbit coupling or phonons, as the bare bands' conductivity masses, averaged over each edge's carriers at 300 K", "program": "The DFT code and BoltzTraP2 26.3.1"}, "notes": ["A carrier's mass is the harmonic mean over directions.", "The distance to the next band is the least at one k-point, among the states within 0.1 eV of the edge.", "The moments are held in their order, which a real crystal may have lost at 300 K. Another order, even of nearly the same energy, can halve or double a heavy mass.", "Values are capped at 50 mₑ. A heavier mass is only rough, and the interpolation's noise can make it far too light.", "These masses can depend strongly on the U, and with the same U two codes differed by a quarter in one of our tests. Real carriers in such a crystal may hop as small polarons, which are left out.", "The remaining notes are on the crystal's structure and ground state.", "In our tests on five chlorides and bromides, the gap in r²SCAN with a U was up to 1.5 eV too narrow. We have tested no fluoride, whose gap may be several eV too narrow.", "r²SCAN+U can choose the wrong magnetic order, or give one to a crystal that really has none."], "caution": "Some of these results are doubtful; see the notes after them.", "values": {"electron_mass_mₑ": "over 50", "electron_masses_by_direction_mₑ": {"at 4° from the normal to the ab plane": "over 50", "along b": "over 50", "at 4° from a": "over 50"}, "electron_density_of_states_mass_mₑ": "over 50", "distance_to_the_next_conduction_band_of_its_spin_eV": 0.0, "hole_mass_mₑ": 27, "hole_masses_by_direction_mₑ": {"along b": 13, "along [101]": 28, "at 20° from [10−1]": "over 50"}, "hole_density_of_states_mass_mₑ": 15, "effective_density_of_valence_states_at_300_K_per_cm3": 1.5e+21, "distance_to_the_next_valence_band_of_its_spin_eV": 0.0}, "structure": {"cell": {"a": 9.975, "b": 5.054, "c": 7.14, "beta": 111.65}, "sites": [["Li", "8f", 0.1362, 0.4818, 0.2304], ["Fe", "4a", 0, 0, 0], ["F", "4e", 0, 0.819, 0.25], ["F", "8f", 0.0821, 0.3247, 0.4508], ["F", "8f", 0.185, 0.1471, 0.1481]], "relaxed_in": "r²SCAN+U (U = 2.5 eV on Fe)", "starting_structure": "a calculated one from the Materials Project"}, "ground_state": {"method": "r²SCAN+U", "program": "dft", "energy_above_hull_meV_per_atom": 8, "magnetic_order": "antiferromagnetic"}, "notes_on_the_results": {"notes": ["Electrons: 440 mₑ at 4° from the normal to the ab plane, 490 along b and 930 at 4° from a, with a harmonic mean of 560. Their density-of-states mass, with all bands and valleys, is 55 mₑ. Two bands of one spin meet at the edge, to within 5 meV.", "Holes: 13.3 mₑ along b, 27.9 along [101] and over 940 at 20° from [10−1], with a harmonic mean of 26.7. Their density-of-states mass, with all bands and valleys, is 15.4 mₑ. At the edge's own wavevector, the next band of its spin lies 0.08 eV lower. Among the states within 0.1 eV of the edge, that vertical distance falls to zero.", "The magnetic cell is twice as large as the crystal's primitive cell. That folds the bands, so the next band can be the same one, brought from another wavevector.", "A check of the slopes at some points suggests that the interpolation makes the holes about 10% too heavy."], "on_the_method": {"known_error": "We have no test on magnets or on bands as narrow as its electrons' and holes', whose masses depend strongly on the functional and the U, and whose real carriers often hop as small polarons."}}, "run_times": {"this_property": ["r²SCAN+U single point with band energies, 4 runs (32 atoms, 120 k-points, spin-polarised): from 21 s (bands at 52 k-points) to 2.4 min (bands at 320 k-points) on 16 vCPUs, summing to 5.9 min.", "BoltzTraP2, band interpolation and Boltzmann transport (32 atoms, 16 bands, 98 irreducible k-points): 6 s on 4 vCPUs (AMD EPYC).", "Together these used 95 vCPU-minutes."]}}